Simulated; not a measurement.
{"subject": "Segregation of Zn to the coincidence interface of Rh(111) with Si-terminated 3C-SiC(111)", "series": ["Guests at the coincidence interface of Rh(111) with Si-terminated 3C-SiC(111), in which the guest changes", "Zn at the interfaces of Rh (fcc), in which the other material or the faces that meet changes"], "method": "Plane-wave PAW r²SCAN, at a cutoff of 450 eV, with no spin–orbit coupling, zero-point energy or entropy. The periodic cell has 156 sites and one guest for every 0.75 nm² of the interface, 9.3 Å from its images. Its size is fixed, and its second interface, whose atoms are held, is 15.2 Å away across the Rh. The learned potential PET-MAD proposed forms at the interface from 19 starts. r²SCAN relaxed 4 of those forms, mostly the likeliest to be lowest. The perfect crystal, in a cell of 108 sites, was searched likewise. The starts had the guest both on sites and in holes, and an atom that it replaces goes to the perfect crystal. A guest beside a vacancy wasn't tried, and a large one may lie lower there. Nor was it tried on the sites of the SiC or inside that, where it may lie lower. Relaxations ran to 0.015 eV/Å, looser than the program's default, on 6 k-points with a Gaussian smearing of 0.25 eV. Each energy is a single point on 33 k-points, at a smearing of 0.15 eV, with a search for lower electronic states, extrapolated to no smearing. In those the program solves a few k-points and interpolates to the rest, which isn't its default, and the search's trials take a coarser mesh. The other cells' meshes are about as dense. The other methods are such single points on r²SCAN's lowest structures, scaled to their own volume of Rh: PBEsol (390 eV, lengths × 0.9943) and RPBE (390 eV, lengths × 1.0142). Neighbours are an element's atoms up to 1.25 times as far as its nearest. A segregation energy is a form's energy less that of the guest's lowest form in the perfect crystal, so a negative one means that the interface binds it. Whether the guest would dissolve or precipitate isn't tested.", "known_errors": "In our tests on 6 cases at interfaces, twice the area moved the lowest segregation energy by 0.04 eV on average (8% of the mean size, and at most 0.11 eV), and the change in the work of separation by 0.07 eV on average (8% of the mean size, and at most 0.18 eV). Harder searches on other potentials found a form over 0.05 eV lower, in the bulk or at the interface, in none of 20 random cases, and on the faces in 4 of 20. None of those tests had a compound wire or SiO2. ", "lab_check": "Too few measurements could be compared to pass or fail our segregation energies at interfaces. Against the only one, a loosely measured enthalpy at Al's interface with Al₂O₃, r²SCAN bound the guest too weakly, by 57% of the measured size.", "clean_interface": {"method": "r²SCAN", "surface_cells_of_wire_and_partner": [4, 3], "angle_between_their_shortest_lattice_vectors_deg": 30.0, "wire_strain_percent": 0, "partner_principal_strains_percent": [0.7, 0.7], "wire_thickness_A": 15.2, "partner_thickness_A": 10.2, "wire_atoms_in_a_full_layer": 12, "wire_atoms_added_at_the_interface": 0, "wires_outer_layers": [{"atoms": 12, "spacing_from_the_partners_first_layer_A": 2.18}], "pairs_across_the_interface": {"Rh-C": {"shortest_A": 2.6, "within_2.62_A": {"pairs_per_nm2": 4.0, "mean_A": 2.6}}, "Rh-Si": {"shortest_A": 2.37, "within_3.04_A": {"pairs_per_nm2": 24.0, "mean_A": 2.56}}}, "work_of_separation_J_m2": 4.39, "work_of_parting_one_layer_within_the_wire_J_m2": 3.78, "found_by": "learned potentials' searches over translations and the number of the wire's atoms, with the lowest forms relaxed in r²SCAN. The orientation and termination were chosen, and the interface was kept sharp."}, "in_the_perfect_crystal": [{"form": "in place of Rh", "r²SCAN": {"site_without_the_guest": {"neighbours": "12 Rh at a mean 2.69 Å", "Voronoi_volume_A3": 13.7}, "guest_to_neighbours_A": {"Rh": [2.69, 2.69, 2.69, 2.69, 2.69, 2.69, 2.69, 2.69, 2.69, 2.69, 2.69, 2.69]}, "guest_Voronoi_volume_A3": 13.7, "largest_move_of_the_host_A": 0.01, "guest_Bader_charge_e": 0.52}}], "at_the_interface": [{"form": "in place of Rh, 1.0 Å from the plane", "such_places_per_nm2": 4.0, "r²SCAN": {"site_without_the_guest": {"neighbours": "1 C at a mean 2.60 Å, 9 Rh at a mean 2.72 Å and 3 Si at a mean 2.76 Å", "Voronoi_volume_A3": 14.1}, "guest_to_neighbours_A": {"Rh": [2.62, 2.62, 2.62, 2.67, 2.67, 2.67, 2.71, 2.71, 2.71], "C": [2.84], "Si": [2.92, 2.92, 2.92]}, "guest_Voronoi_volume_A3": 14.2, "largest_move_of_the_host_A": 0.06, "guest_Bader_charge_e": 0.51, "segregation_energy_eV": -0.17}}, {"form": "in place of Rh, 3.3 Å from the plane", "such_places_per_nm2": 11.99, "r²SCAN": {"site_without_the_guest": {"neighbours": "12 Rh at a mean 2.69 Å", "Voronoi_volume_A3": 13.8}, "guest_to_neighbours_A": {"Rh": [2.64, 2.65, 2.65, 2.67, 2.68, 2.69, 2.7, 2.7, 2.7, 2.71, 2.71, 2.79]}, "guest_Voronoi_volume_A3": 13.8, "largest_move_of_the_host_A": 0.05, "guest_Bader_charge_e": 0.52, "segregation_energy_eV": -0.11}}, {"form": "in place of Rh, 3.3 Å from the plane (the tightest site)", "such_places_per_nm2": 4.0, "r²SCAN": {"site_without_the_guest": {"neighbours": "12 Rh at a mean 2.68 Å", "Voronoi_volume_A3": 13.6}, "guest_to_neighbours_A": {"Rh": [2.66, 2.66, 2.66, 2.67, 2.67, 2.67, 2.68, 2.68, 2.68, 2.7, 2.7, 2.7]}, "guest_Voronoi_volume_A3": 13.6, "largest_move_of_the_host_A": 0.03, "guest_Bader_charge_e": 0.52, "segregation_energy_eV": -0.1}}, {"form": "in place of Rh, 1.1 Å from the plane (the roomiest site)", "such_places_per_nm2": 11.99, "r²SCAN": {"site_without_the_guest": {"neighbours": "1 Si at a mean 2.37 Å and 9 Rh at a mean 2.68 Å", "Voronoi_volume_A3": 14.1}, "guest_to_neighbours_A": {"Rh": [2.58, 2.6, 2.61, 2.61, 2.66, 2.66, 2.68, 2.74, 2.76], "Si": [2.61, 3.25, 3.26], "C": [3.36, 3.37, 3.85, 4.08]}, "guest_Voronoi_volume_A3": 14.3, "largest_move_of_the_host_A": 0.31, "guest_Bader_charge_e": 0.41, "segregation_energy_eV": 0.18}}], "lowest_form": {"segregation_energy_eV": {"r²SCAN": -0.17, "PBEsol": -0.13, "RPBE": -0.15}, "agreement": "The methods agree on the sign. In r²SCAN, PBEsol and RPBE the interface binds the guest. They span 0.04 eV, or 24% of the largest."}, "cohesion": {"method": "The cell is parted between its two materials by 13 Å of vacuum, with a dipole correction, and relaxed. The change in the work of separation is the guest's energy on the faces less that in its lowest form at the interface (Rice and Wang's measure), so a positive one strengthens it and a negative one embrittles it. This is ideal brittle parting, with no plasticity, and it matters only as far as the guest gathers there. r²SCAN relaxed 3 of the potential's forms on the faces. The two materials stay joined at the cell's second interface.", "lab_check": "This sort missed its lab check, of the sign of a guest's effect on adhesion. With the guest in the lowest form that counted on either face, r²SCAN (in some cases r²SCAN+rVV10) had the right sign in 12 of 13 cases where it lowers a measured adhesion, and in 6 of 11 where it raises one (3 of 11 before we found values on oxides' faces unsound, and stopped counting them). With the guest kept on the wire's face those were 9 of 13 and 9 of 11. Most of the measurements are loose, and a bare face can be far more reactive than a real one.", "doubts": ["Some of these results are doubtful; see the notes after them."], "with_the_guest_on_the_face_of_the_wire": {"form": "in place of Rh, in the outermost plane of the face of Rh", "r²SCAN": {"site_without_the_guest": {"neighbours": "9 Rh at a mean 2.68 Å"}, "guest_to_neighbours_A": {"Rh": [2.69, 2.69, 2.69, 2.69, 2.69, 2.7, 2.75, 2.75, 2.75]}, "largest_move_of_the_host_A": 0.02, "guest_Bader_charge_e": 0.41, "change_in_work_function_eV": -0.06, "segregation_energy_eV": -0.57}, "change_in_work_of_separation_eV_per_guest": {"r²SCAN": -0.4, "PBEsol": -0.5, "RPBE": -0.4}, "at_this_coverage": {"r²SCAN": {"J_m2": -0.09, "percent_of_the_clean_work": -1.9}}, "agreement": "The methods agree on the sign. In r²SCAN, PBEsol and RPBE it lowers the work of separation of the interface. They span 0.10 eV, or 20% of the largest."}, "with_the_guest_on_the_face_of_the_other_material": {"form": "added, 1.8 Å beyond the outermost plane of the face of SiC", "r²SCAN": {"guest_to_neighbours_A": {"Si": [2.42, 2.43, 2.43], "C": [2.53]}, "largest_move_of_the_host_A": 0.31, "guest_Bader_charge_e": 0.16, "change_in_work_function_eV": -0.28}, "at_this_coverage": {"r²SCAN": {"percent_of_the_clean_work": 0.7}}}, "notes_on_the_results": {"doubts": ["In r²SCAN, PBEsol and RPBE, on the faces, the cell without the guest is magnetic, and the guest can change its moments.", "The clean Rh parts more easily within itself, so this isn't where the joint would break, and its own atoms may also gain by staying on the other face."]}}, "structure": {"about": "The lowest form at the interface, relaxed in r²SCAN, in Å, from the guest outwards. The interface is normal to z.", "cell": [[8.062, 4.654, 0.0], [-8.062, 4.654, 0.0], [0.0, 0.0, 25.422]], "atoms": "Zn 0.00 0.00 0.00; Rh -1.31 -2.26 0.04; Rh -1.30 2.27 0.04; Rh 2.62 -0.01 0.04; Rh -1.34 0.78 -2.18; Rh 1.35 0.77 -2.18; Rh -0.01 -1.55 -2.18; Rh 1.36 -2.35 0.02; Rh 1.35 2.35 0.02; Rh -2.71 0.00 0.02; C 0.00 -0.01 2.84; Si -0.92 1.59 2.27; Si 1.84 0.00 2.27; Si -0.92 -1.60 2.27; Rh 0.00 3.10 -2.17; Rh 2.69 -1.55 -2.17; Rh -2.68 -1.55 -2.17; Si 1.76 3.05 2.25; Si -3.52 0.00 2.25; Si 1.76 -3.06 2.25; C 0.00 3.10 2.95; C -2.69 1.55 2.96; C 2.69 1.55 2.96; C -2.69 -1.56 2.95; C 2.69 -1.56 2.95; C 0.00 -3.11 2.96; Rh 0.01 1.55 -4.35; Rh -1.35 -0.77 -4.35; Rh 1.34 -0.78 -4.35; Rh 4.04 0.77 -2.12; Rh -4.04 0.76 -2.14; Rh 4.04 -2.30 0.03; Rh 4.05 2.31 0.03; Si 0.00 -0.01 4.77; Si 4.45 1.60 2.25; Si 4.45 -1.61 2.26; Rh -2.70 1.56 -4.34; Rh 2.70 1.56 -4.34; Rh 0.00 -3.12 -4.34; Rh -5.37 0.00 0.21; Rh 5.37 0.00 0.22; C 0.89 1.54 5.42; C -1.78 -0.01 5.42; C 0.89 -1.55 5.42; Si 0.00 3.10 4.82; Si -2.69 1.54 4.82; Si 2.69 1.55 4.82; Si -2.69 -1.56 4.82; Si 2.69 -1.56 4.82; Si 0.00 -3.11 4.82; Rh -1.35 3.87 -4.33; Rh 4.03 -0.76 -4.33; Rh -2.67 -3.11 -4.34; Rh -4.03 -0.78 -4.34; Rh 5.37 -1.54 -2.12; Rh -5.38 -1.54 -2.14; C -5.37 -0.01 2.79; C 5.38 -0.01 2.79; C -1.80 3.11 5.41; C 3.60 -0.01 5.41; C -1.80 -3.12 5.41; Rh 0.00 0.00 -6.53; Rh 1.34 2.32 -6.53; Rh -2.69 0.00 -6.53; Rh -1.35 2.33 -6.53; Rh 1.34 -2.33 -6.53; Rh 2.69 0.00 -6.53; Rh -1.35 -2.33 -6.53; Rh -5.37 1.55 -4.34; Rh -6.70 0.77 -2.14; Rh 6.71 0.77 -2.12; Si -5.37 -0.01 4.76; Si 5.38 -0.01 4.76; C -4.48 1.53 5.42; C -4.48 -1.55 5.42; Si 0.89 1.54 7.31; Si -1.78 -0.01 7.31; Si 0.89 -1.55 7.31; Si 7.23 0.00 2.26; Rh -4.03 2.32 -6.52; Rh 4.03 2.32 -6.52; Rh -6.72 -0.77 -4.33; Rh 8.04 0.00 0.03; C -0.90 1.56 7.92; C 1.81 -0.01 7.92; C -0.90 -1.57 7.92; Si -1.79 3.10 7.31; Si 3.59 -0.01 7.31; Si -1.79 -3.12 7.31; Rh -5.37 0.00 -6.53; Rh 5.37 0.00 -6.53; C 1.79 3.09 7.93; C -3.57 -0.01 7.93; C 1.79 -3.10 7.93; Si -4.48 1.54 7.31; Si -4.48 -1.55 7.31; Rh -1.34 0.77 -8.73; Rh 1.35 0.77 -8.73; Rh 0.00 -1.56 -8.73; C -7.15 -0.01 5.42; C 4.47 1.56 7.92; C 4.47 -1.57 7.92; Rh 0.00 3.10 -8.70; Rh -2.69 -1.56 -8.70; Rh 2.69 -1.56 -8.70; Rh -4.03 0.77 -8.73; Rh 2.69 3.10 -8.73; Rh -2.69 3.10 -8.73; Rh 4.03 0.77 -8.73; Si -0.89 1.54 9.83; Si 1.79 -0.01 9.83; Si -0.89 -1.55 9.83; Si -7.15 -0.01 7.31; C 0.00 -0.01 10.32; Rh -8.06 0.00 -6.52; Si 1.79 3.10 9.83; Si -3.59 -0.01 9.83; Si 1.80 -3.11 9.83; C 7.18 -0.01 7.92; C -2.69 1.54 10.45; C 2.69 1.54 10.45; C 0.00 -3.11 10.45; Si 4.48 1.54 9.83; Si 4.48 -1.55 9.83; C 0.00 3.10 10.47; C -2.69 -1.56 10.47; C 2.69 -1.56 10.47; Rh 0.00 1.56 -10.90; Rh -1.35 -0.79 -10.90; Rh 1.36 -0.78 -10.90; Rh -6.72 0.77 -8.73; Rh 6.72 0.77 -8.73; Rh -2.69 1.55 -10.96; Rh 2.69 1.55 -10.96; Rh 0.00 -3.11 -10.96; C -5.37 -0.01 10.32; C 5.38 -0.01 10.32; Rh 1.34 3.86 -10.90; Rh -4.02 -0.78 -10.90; Rh -1.33 3.87 -10.90; Rh 2.68 -3.10 -10.90; Rh 4.02 -0.79 -10.90; Rh -2.69 -3.09 -10.90; Si 7.16 -0.01 9.83; Rh 0.00 -0.01 12.38; Rh -1.35 2.31 12.31; Rh 2.68 0.01 12.31; Rh -1.33 -2.33 12.31; Rh 1.36 2.32 12.31; Rh -2.70 0.01 12.31; Rh 1.34 -2.35 12.31; Rh -4.01 2.32 12.31; Rh 4.03 2.31 12.31; Rh -0.01 -4.65 12.31; Rh -5.37 -0.01 12.38; Rh 5.38 -0.01 12.38"}, "run_times": ["relaxations with the learned potential PET-MAD, which propose the guest's sites, 3 runs (108 to 156 atoms): 60 to 200 s each on 16 vCPUs (AMD EPYC, Intel Xeon).", "r²SCAN relaxation, 9 runs (108 to 156 atoms): 100 to 448 s each on 8 vCPUs (AMD EPYC, AMD EPYC 9755, Intel Xeon).", "r²SCAN single point, with a search for lower electronic states, in the DFT code, 2 runs (108 to 156 atoms): 33 to 193 s each on one H200.", "r²SCAN single point, with a search for lower electronic states, in the DFT code, 6 runs (108 to 156 atoms): 470 to 2,101 s each on 16 vCPUs (AMD EPYC, Intel Xeon).", "PBEsol stresses of the perfect crystal, for its lattice, in the DFT code (1 atoms): 6 s on 16 vCPUs (AMD EPYC).", "PBEsol single point, with a search for lower electronic states, in the DFT code, 2 runs (108 to 156 atoms): 113 to 545 s each on 16 vCPUs (AMD EPYC, AMD EPYC 9755).", "PBEsol single point, with a search for lower electronic states, in the DFT code, 3 runs (108 to 156 atoms): 22 to 37 s each on one H200.", "RPBE stresses of the perfect crystal, for its lattice, in the DFT code (1 atoms): 5 s on 16 vCPUs (AMD EPYC).", "RPBE single point, with a search for lower electronic states, in the DFT code, 2 runs (108 to 156 atoms): 161 to 867 s each on 16 vCPUs (AMD EPYC, Intel Xeon Platinum 8375C).", "RPBE single point, with a search for lower electronic states, in the DFT code, 3 runs (108 to 156 atoms): 19 to 42 s each on one H200.", "r²SCAN relaxation (156 atoms): 37 s on one H200.", "r²SCAN relaxation, 4 runs (156 to 157 atoms): 1,318 to 4,727 s each on 16 vCPUs (AMD EPYC, AMD EPYC 9755, Intel Xeon, Intel Xeon 6975P-C).", "r²SCAN single point, with a search for lower electronic states, in the DFT code, 2 runs (156 to 157 atoms): 62 to 63 s each on one H100.", "PBEsol single point, with a search for lower electronic states, in the DFT code, 2 runs (156 to 157 atoms): 32 to 77 s each on one H100.", "RPBE single point, with a search for lower electronic states, in the DFT code, 2 runs (156 to 157 atoms): 40 to 76 s each on one H100."]}